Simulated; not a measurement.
{"formula": "LiWF6", "space_group": "P-1", "property": "orbital make-up of the electronic states", "method": {"name": "r²SCAN+U (U = 3 eV on W), with Löwdin's projections of the states", "program": "our DFT code", "known_error": "In our tests on eleven compounds of Cr to Ni, VASP's U, which acts on other orbitals than our DFT code's, gave the d states 1 to 9 points more of the valence edge, in one made the lowest empty state another band's, and moved the d states' centre up by up to 0.4 eV and the anion's p down by up to 0.6 in the five where those were compared, while another choice of orbitals often changes a share by 10 to 60% of itself."}, "notes": ["Our DFT code projects the states on free atoms' orbitals, made orthogonal by Löwdin's method, and our own script averages over energy, so counts and shares are approximate.", "A shell's centre is the mean energy of the middle 80% of its filled states, over all its element's atoms, and its marks are the means around their 10% and 90% points. Its count includes its share of the bonds, so a formally empty shell has one too.", "What a shell has below the lowest energy that is counted, as in the 2s bands of N, O and F, is left out, so its count can be short.", "Energies are from the valence-band top, and states are counted down to −12 eV. A shell may have gaps between its marks, so its centre is a mean and needn't be a level. Weight in a distant band can pull a mark far out, and the centre too.", "The U lowers the filled states of the shell that it acts on and raises the empty ones, so these figures depend on its size.", "The shares of the highest filled and the lowest empty state are means over any states that are degenerate with them. Those within 0.3 eV can differ, since a flatter band nearby can outweigh that state.", "The rest of the states lies in shells that aren't named, such as most elements' outer s, or in no orbital, as between the atoms. Most metals' empty p shells aren't projected on, so their neighbours' counts and shares take in part of that weight.", "These states are calculated without spin–orbit coupling, which would split W 5d.", "The remaining notes are on the crystal's structure and ground state.", "The gap in r²SCAN+U may be too narrow, but a U on Mo or W can also open a gap in a crystal that is really a metal.", "The magnetic orders were compared without spin–orbit coupling, which is strong on W, and can change which is lowest.", "r²SCAN+U can choose the wrong magnetic order, or give one to a crystal that really has none.", "A U can give moments to a compound with one d electron that really has none, as it does the metal SrVO₃, and VO₂, whose ions really pair."], "caution": "The crystal's structure or ground state is in some doubt; see the notes after the results.", "values": {"filled_shells": {"W 5d": {"electrons_per_atom": 2.9, "centre_eV": -5.87, "lower_mark_eV": -7.6, "upper_mark_eV": -0.1}, "F 2p": {"electrons_per_atom": 5.5, "centre_eV": -5.17, "lower_mark_eV": -7.2, "upper_mark_eV": -4.0}}, "shares_within_0.3_eV_of_the_valence_band_top_percent": {"W 5d": 57, "F 2p": 40, "the rest": 3}, "shares_within_0.3_eV_of_the_conduction_band_bottom_percent": {"W 5d": 72, "F 2p": 24, "the rest": 4}, "shares_of_the_highest_filled_state_percent": {"W 5d": 57, "F 2p": 40, "the rest": 2}, "shares_of_the_lowest_empty_state_percent": {"W 5d": 70, "F 2p": 23, "the rest": 7}, "other_spins_edge_below_the_valence_band_top_eV": 3.81, "other_spins_edge_above_the_conduction_band_bottom_eV": 0.47, "top_and_bottom_have_opposite_spins": false}, "structure": {"cell": {"a": 5.081, "b": 5.014, "c": 5.333, "alpha": 64.19, "beta": 63.65, "gamma": 61.81}, "sites": [["Li", "1a", 0, 0, 0], ["W", "1h", 0.5, 0.5, 0.5], ["F", "2i", 0.1359, 0.7393, 0.7392], ["F", "2i", 0.2573, 0.6359, 0.2506], ["F", "2i", 0.3676, 0.1493, 0.7439]], "relaxed_in": "r²SCAN+U (U = 3 eV on W)", "starting_structure": "a calculated one from the Alexandria database"}, "ground_state": {"method": "r²SCAN+U", "program": "our DFT code", "energy_above_hull_meV_per_atom": 0, "magnetic_order": "ferromagnetic", "kind_of_order_is_decided_in_this_method": false}, "notes_on_the_results": {"notes": ["The remaining notes are on the crystal's structure and ground state.", "The magnetic order is undecided, since the lowest states are too close to rank with confidence.", "The gap depends on the order: in r²SCAN+U and on the same k-points, another state, with opposed spins and no net moment, has a gap that is 0.08 eV wider.", "The electrons with a U may settle in several states, and this is the lowest that a search found in this cell."]}, "run_times": {"this_property": ["Our DFT code, r²SCAN+U single point with density of states (8 atoms, 6×6×6 k-mesh, 2,028-point k-mesh for the density of states, spin-polarised): 54 s on 16 vCPUs (Intel Xeon)."]}}